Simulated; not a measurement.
{"formula": "CaAl2Si6O16", "space_group": "P1", "property": "relaxed structure and formation energy", "method": {"name": "r²SCAN", "program": "dft", "known_error": "On oxides and halides in our tests, it missed measured formation enthalpies by 0.07 eV per atom and volumes by 1% on average. Its competing phases and elements may have used any of our builds. Put on one zero, their energies agreed within 0.13 meV per atom in nine of ten, but about one magnetic run in fifty ended in another state."}, "notes": ["The hull is built from a list of measured and predicted phases of these elements, in the same method. Most of those were relaxed by a learned potential and then loosely by DFT, which in a few left the potential's cell as it was.", "A label such as Al1 counts that element's sites, in the structure's order.", "The formation energy is relative to fcc Ca, fcc Al, diamond Si and O₂ molecules.", "Our list of phases has no other structure of this formula, so none was compared.", "The gap in r²SCAN is typically 20 to 30% too narrow, by our tests."], "values": {"formation_energy_eV_per_atom": -3.096, "energy_above_hull_meV_per_atom": 43, "cohesive_energy_eV_per_atom": 6.4, "band_gap_eV": 5.26, "gap_is_direct": true, "least_direct_gap_eV": 5.26, "density_g_per_cm3": 2.45, "volume_Å3_per_atom": 14.08, "magnetic_order": "none", "dimensions_of_bonding": 3, "is_polar": true, "nearest_neighbours_Å": {"Si–O": 1.57, "Al–O": 1.68, "Ca–O": 2.28}, "neighbours": {"Ca": "7 O at 2.28 to 2.95 Å [2 more O at 3.52 to 3.55 Å]", "Al1 and Al2": "4 O at 1.68 to 1.79 Å [AlO₄ tetrahedron, angles 95 to 116°]", "Si1, Si2, Si3, Si4, Si5 and Si6": "4 O at 1.57 to 1.66 Å [SiO₄ tetrahedron, angles 99 to 116°]", "O1 and O12": "2 Si at 1.65 to 1.66 Å (128 to 136° apart) and 1 Ca at 2.56 to 2.66 Å", "O2, O5, O11 and O16": "1 Si at 1.60 to 1.64 Å, 1 Al at 1.76 to 1.79 Å (Si–O–Al 128 to 141°) and 1 Ca at 2.28 to 2.48 Å", "O3, O7, O8 and O9": "2 Si at 1.60 to 1.66 Å (137 to 157° apart)", "O4, O10, O13 and O15": "1 Si at 1.57 to 1.59 Å and 1 Al at 1.68 to 1.73 Å (Si–O–Al 130 to 163°)", "O6": "2 Si at 1.63 and 1.64 Å (146° apart) and 1 Ca at 2.95 Å", "O14": "2 Si at 1.62 and 1.63 Å (132° apart)"}, "shortest_distances_of_other_pairs_Å": {"Si–Si": 2.96, "Al–Si": 2.99, "Ca–Al": 3.1, "Ca–Si": 3.3}, "lowest_mixture_of_other_formulas": [{"formula": "SiO2", "space_group": "P3_221", "share_of_atoms": 0.52, "formation_energy_eV_per_atom": -3.021, "structure_is_from": "the Materials Project"}, {"formula": "Ca3Al2Si3O12", "space_group": "Ia-3d", "share_of_atoms": 0.267, "formation_energy_eV_per_atom": -3.313, "structure_is_from": "the Materials Project"}, {"formula": "Al2SiO5", "space_group": "P-1", "share_of_atoms": 0.213, "formation_energy_eV_per_atom": -3.207, "structure_is_from": "the Materials Project"}], "energy_above_that_mixture_meV_per_atom": 43}, "measured": ["Measured on CaAl2Si6O16 (phase not stated): formation enthalpy -1828 kcal/mol, or -3.171 eV/atom (298 K).", "Measured on CaAl2Si6O16 (phase not stated): formation enthalpy -1828 kcal/mol (298 K)."], "structure": {"cell": {"a": 4.846, "b": 8.372, "c": 8.674, "alpha": 89.61, "beta": 89.75, "gamma": 89.21}, "sites": [["Ca", "1a", 0.0194, 0.0132, -0.0132], ["Al", "1a", 0.0005, 0.8516, 0.6662], ["Al", "1a", 0.7959, 0.717, 0.1661], ["Si", "1a", 0.0412, 0.2319, 0.6693], ["Si", "1a", 0.2878, 0.2118, 0.3312], ["Si", "1a", 0.3, 0.8496, 0.3336], ["Si", "1a", 0.5184, 0.7317, 0.8471], ["Si", "1a", 0.5586, 0.3628, 0.8394], ["Si", "1a", 0.7839, 0.3459, 0.1596], ["O", "1a", 0.0371, 0.2193, 0.2026], ["O", "1a", 0.0796, 0.8428, 0.1909], ["O", "1a", 0.1589, 0.2596, 0.4969], ["O", "1a", 0.1447, 0.8226, 0.4918], ["O", "1a", 0.2215, 0.8202, 0.8274], ["O", "1a", 0.2882, 0.2595, 0.7954], ["O", "1a", 0.4164, 0.0351, 0.3245], ["O", "1a", 0.4682, 0.5408, 0.884], ["O", "1a", 0.5308, 0.332, 0.2812], ["O", "1a", 0.5522, 0.7304, 0.3078], ["O", "1a", 0.6702, 0.8125, -0.0049], ["O", "1a", 0.6871, 0.2685, 0.9924], ["O", "1a", 0.703, 0.748, 0.6965], ["O", "1a", 0.7903, 0.3575, 0.7044], ["O", "1a", 0.8968, 0.5199, 0.1403], ["O", "1a", 0.9309, 0.0567, 0.7088]], "relaxed_in": "r²SCAN", "before_relaxation": {"source": "a calculated one from the Materials Project", "space_group": "P1", "cell": {"a": 4.987, "b": 8.586, "c": 8.808, "alpha": 89.24, "beta": 89.24, "gamma": 88.27}, "sites": [["Ca", "1a", 0, 0, 0], ["Al", "1a", 0.0199, 0.8647, 0.677], ["Al", "1a", 0.776, 0.709, 0.1762], ["Si", "1a", 0.0669, 0.2353, 0.668], ["Si", "1a", 0.2673, 0.2035, 0.3199], ["Si", "1a", 0.2821, 0.8482, 0.3349], ["Si", "1a", 0.5319, 0.7373, 0.8494], ["Si", "1a", 0.5822, 0.3709, 0.8282], ["Si", "1a", 0.7633, 0.3426, 0.156], ["O", "1a", 0.0118, 0.215, 0.199], ["O", "1a", 0.0513, 0.8306, 0.2038], ["O", "1a", 0.1517, 0.2439, 0.4885], ["O", "1a", 0.1535, 0.8417, 0.5009], ["O", "1a", 0.2341, 0.8216, 0.8353], ["O", "1a", 0.3252, 0.2756, 0.7721], ["O", "1a", 0.392, 0.0284, 0.2993], ["O", "1a", 0.4936, 0.5473, 0.8712], ["O", "1a", 0.5033, 0.3213, 0.269], ["O", "1a", 0.5267, 0.7259, 0.3121], ["O", "1a", 0.6696, 0.8059, 0.0037], ["O", "1a", 0.6877, 0.276, 0.9847], ["O", "1a", 0.72, 0.772, 0.7048], ["O", "1a", 0.8241, 0.364, 0.7012], ["O", "1a", 0.8718, 0.5142, 0.1526], ["O", "1a", 0.9663, 0.0665, 0.7266]]}}, "notes_on_the_results": {"notes": ["DFT reaches this structure both by itself and after a learned potential has taken the relaxation's first steps. No distortion of lower symmetry was looked for, except any that an order of spins or orbitals brings, so the crystal may be unstable against one.", "Through its 7 O, Ca shares edges with 2 Al and 2 Si, and corners with 6 Si. Through its 4 O, each Al shares an edge with 1 Ca, and corners with 4 Si. Through its 4 O, each Si shares an edge with 0 to 1 Ca, and corners with 0 to 2 Ca, 0 to 3 Al and 1 to 4 Si (Si–O–Si 128 to 157°).", "No moments survive from a start with parallel spins.", "The band gap is direct, at Γ. The valence bands are as high at a point near k = (0.24, −0.37, 0.06), to within 0.01 eV. Here k is in the reciprocal axes of the conventional cell."]}, "run_times": {"relaxation_and_ground_state": ["The learned potential PET-MAD, first guess at the structure, which DFT may not use (25 atoms): 38 s on 4 vCPUs (AMD EPYC).", "r²SCAN single point, 3 runs (25 atoms): from 13 s (24 k-points, spin-polarised) to 21 s (108 k-points) on 16 vCPUs (AMD EPYC), summing to 48 s.", "r²SCAN relaxation, 2 runs (25 atoms, 7 steps): 14 s (16 k-points) and 17 s (24 k-points) on 16 vCPUs (AMD EPYC).", "r²SCAN single point with band energies, 2 runs (25 atoms, 24 k-points): 13 s (bands at 22 k-points) and 27 s (bands at 111 k-points) on 16 vCPUs (AMD EPYC).", "Together these used 34 vCPU-minutes."]}}